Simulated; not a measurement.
{"formula": "Cu3PS4", "space_group": "Pmn2_1", "property": "the gap in a hybrid made for molecules, with unscreened exchange at long range", "method": {"name": "a long-range corrected hybrid, starting from the crystal as relaxed in r²SCAN", "program": "dft", "settings": {"hybrid": "LC-wPBE"}, "run_in": "LC-ωPBE", "as_run": ["The DFT code calculated the crystal as relaxed in r²SCAN, with no atom moved, in LC-ωPBE, which has no exact exchange at short range and 100% at long range, on PBE."], "in_general": "CAM-B3LYP (Yanai et al., 2004) and LC-ωPBE (Vydrov and Scuseria, 2006) lack a crystal's screening. Spin–orbit coupling and zero-point motion are left out. Allowing for those, in our tests CAM-B3LYP's gaps were 1 to 3 eV too wide in semiconductors and main-group oxides, and LC-ωPBE's 4 to 5, reaching 5 and 7 with partly filled d shells. CAM-B3LYP was within about 1 eV in alkali halides and alkaline-earth fluorides. The DFT code gives the levels and the moments. Our own scripts find the band edges, taking levels between the k-mesh's points from a like hybrid of shorter range."}, "notes": ["The DFT code calculated the crystal as relaxed in r²SCAN, with no atom moved, in LC-ωPBE, which has no exact exchange at short range and 100% at long range, on PBE."], "structure": {"cell": {"a": 7.22, "b": 6.291, "c": 6.038}, "sites": [["Cu", "2a", 0, 0.1514, 0], ["Cu", "4b", 0.2471, 0.3248, 0.4924], ["P", "2a", 0, 0.8256, 0.5027], ["S", "2a", 0, 0.1355, 0.6231], ["S", "2a", 0, 0.8213, 0.158], ["S", "4b", 0.2372, 0.668, 0.6183]], "relaxed_in": "r²SCAN", "starting_structure": "a measured one from the Crystallography Open Database"}, "values": {"band_gap_by_LC-ωPBE_in_eV": 7.08}, "notes_on_the_results": {"notes": ["Band gap (LC-ωPBE): 7.08 eV, indirect, from Γ to a point near k = (0, 0, 0.4). The least direct gap is 7.28 eV, at Γ. r²SCAN's own gap is 1.39 eV, from the zone-boundary point k = (0, 0.5, 0) to a point near k = (0, 0, 0.4), and its least direct gap is 1.45 eV. Here k is in the reciprocal axes of the conventional cell."]}, "run_times": {"this_calculation": ["LC-ωPBE single point (16 atoms, 54 k-points): 2.3 min on 16 vCPUs (Intel Xeon).", "The DFT code, double-range-separated hybrid single point with band energies (16 atoms, 54 k-points, bands at 6 k-points): 2.1 min on 16 vCPUs (AMD EPYC).", "Together these used 69 vCPU-minutes."]}}